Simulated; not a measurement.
{"property": "core-level binding energies and their shifts (XPS)", "surface": "bare Cu(111)", "species": "Ir(MeCp)(chd) ((1,3-cyclohexadiene)(methylcyclopentadienyl)iridium), adsorbed whole. Its Ir is bonded to 4 Cu of the surface; 3 of its C are each bonded to 1 Cu of the surface. Within the adsorbate 4 Ir–C bonds opened.", "structure_from": "r²SCAN+rVV10 in our DFT code relaxed it, after a search with a learned potential. It's the lowest structure found in which the adsorbate stays whole, and its reactions, which may lead lower, weren't searched for. In that functional it lies at -1.25 eV from the clean slab and the free adsorbate.", "series": ["Core levels after adsorption of Ir(MeCp)(chd) on the metals, nitrides and oxides that meet in selective deposition, changing the surface"], "slab": "The slab was cut from the bulk crystal, with 4 atomic layers. The lowest 2 are held at the bulk's places. Its pattern was then repeated in a wider cell. Here its cell has 108 Cu, Ir, 12 C and 15 H in all, on 1.48 nm², which makes 0.67 of the added species per nm².", "definition": "A binding energy is the energy that takes one electron out of that atom's core shell, with the other electrons relaxed and the nuclei held, as in the main line of an X-ray photoelectron spectrum (XPS). It counts from the Fermi level. For a shift from a gas, the clean face's work function is added. A shift is this line less the other, so that a positive one is a higher binding energy. Its initial-state part is the change in the depth of the shell's Kohn–Sham level without a hole, and its final-state part is the rest, which is negative where the hole is better screened. Satellites, multiplets and vibrations are left out.", "method": "Plane-wave PAW DFT in VASP 6.6.1, in r²SCAN, RPBE and PBEsol, all on that one structure, with a cutoff of 450 eV, real-space projectors, Gaussian smearing of 0.15 eV, a shifted 3×3 mesh, and the Coulomb kernel cut off across the vacuum. The PAW files are Cu, Ir, C and H. Each energy is the difference of two self-consistent total energies, with and without the hole (ΔSCF). The hole is spherical and has no spin, and the rest of the core is frozen. The runs have no spin. The electron goes to the Fermi level. Our own classical correction, for a charge and its mirror image with the calculated dipole, takes out the repulsion of the hole's periodic images. Charges are Bader's, from critic2, and count the hole's own. They're only a rough guide to a shift, since a hole makes its atom's basin swell, and the border between two atoms of one element moves easily. So a species' gain of Bader electrons overstates what the hole draws from the slab, most of all where its atom is bonded to the surface. A bond here is a distance within about 0.4 Å of the sum of two covalent radii.", "scale": "The calculation gives only differences, so each functional is made to match one measured line of each element, which no shift depends on: Ir 4f7/2 at 60.8 eV from the Fermi level in iridium (as given by the X-Ray Data Booklet); C 1s at 290.84 eV in CH4 gas (as given by Wang and Chong, 2025); Cu 2p3/2 at 932.7 eV from the Fermi level in copper (as given by the X-Ray Data Booklet).", "known_errors": "Our lab check was on faces of metals, clean and with atoms or small molecules. r²SCAN missed 19 measured shifts of the substrate's own top atoms by 0.07 eV on average, or 20% of their mean size (RPBE by 0.06 eV and PBEsol by 0.06 eV), and by 0.1 at most, and had the right sign in 15 of the 15 of 0.2 eV or more. It missed 34 binding energies by 0.20 eV on average, or 0.05% (RPBE by 0.26 eV and PBEsol by 0.27 eV), and by 0.7 at most. In a change of those from one species or surface to another it missed by 0.29 eV, or 23% of the changes' mean size. That met our own marks. It had no case like this one, with such a species on this sort of substrate, so these values' errors may be larger. A transition metal's own line in a compound is less sure: r²SCAN missed 6 measured shifts of Ti, Cr, Fe and Co between gases by 0.45 eV on average, or 18% (HSE06 by 0.30 eV). The scale of Ir is set in a metallic crystal, and carries over to other materials less well. On such scales r²SCAN's binding energies of gases were off from measurements by -0.1 to +0.1 eV for Sn, -1.2 to -0.3 eV for Ti, -1.1 to -0.3 eV for Cr, +0.3 to +0.4 eV for Fe and +0.2 to +0.9 eV for Co (at most 0.3%), and no other element was tested. A distance between such a line and another element's has that error too, and shifts between like compounds should be surer. On the molecules by which we chose the PAW files, r²SCAN's shifts differed on average from those of all-electron PySCF, whose whole core relaxes, by 0.05 eV for C (1%; 10 molecules; 0.03 eV in the final-state part alone) and 0.09 eV for Cu (16%; 3 molecules; 0.10 eV in the final-state part alone). No all-electron calculation has tested the frozen core of Ir. In tests on Al, Cu or Ru, a line moved by 0.02 eV on average and 0.07 at most with the holes twice as far apart, at the same coverage (6 holes, in PBEsol); by 0.01 eV on average and 0.02 at most with a finer k-mesh (6 holes, in PBEsol); by 0.04 eV on average and 0.14 at most with a cutoff of 600 eV and exact projectors (6 holes, in r²SCAN). At the top of a tall species the holes' distance moved one by 0.11 eV. No thicker slab of a metal was tested. No shift of a surface species from a free molecule was checked against measurements, and such a one also has the error of the face's vacuum level. The lines are for this coverage, and include the field of the species in the other cells. In three PBEsol tests outside metals, a quarter of the coverage moved a line by 0.14 to 0.37 eV, or 14 to 27% of the species' change to the vacuum level. A line also depends on its structure: bonds 0.02 Å shorter moved one molecule's Hf 4f by 0.22 eV.", "doubts_on_the_structure": ["It counts as whole, but has 4 Ir–C bonds stretched by over 18%, and so has gone part of the way to a reaction."], "substrate": {"about": "Its own lines are of a hole in a supercell of 64 atoms of the bulk crystal, at the slab's calculated lattice. The scales' crystals have lattices of their own, so even a pure metal's line can differ a little from the one that sets its scale.", "binding_energy_eV": {"Cu 2p3/2": {"r²SCAN": 932.8, "RPBE": 932.81, "PBEsol": 932.81}}, "clean_face's_work_function_eV": {"r²SCAN": 4.85, "RPBE": 4.61, "PBEsol": 4.92}, "work_function_with_the_species_in_r²SCAN_eV": 3.77}, "lines": [{"line": "Ir 4f7/2", "atom": "Ir1", "which_is": "Ir in Ir(MeCp)(chd), bonded to 5 C, and to 4 Cu of the surface", "atoms_like_it_with_itself": 1, "bond_lengths_ang": {"C": [2.15, 2.16, 2.16, 2.16, 2.2], "surface Cu": [2.45, 2.48, 2.8, 2.92]}, "height_over_the_clean_face's_outermost_heavy_atom_ang": 2.0, "binding_energy_eV": {"r²SCAN": 60.64, "RPBE": 60.6, "PBEsol": 60.56}, "shifts": [{"from": "free Ir(MeCp)(chd)'s Ir bonded to 9 C", "eV": {"r²SCAN": -1.17, "RPBE": -1.31, "PBEsol": -1.09}, "initial-state_part_in_r²SCAN_eV": 1.45, "final-state_part_in_r²SCAN_eV": -2.62}], "in_r²SCAN": {"bader_charge_without_and_with_the_hole_e": [0.14, -0.04], "species'_gain_of_bader_electrons_with_the_hole": 1.02, "correction_for_the_hole's_images_already_included_eV": 0.0}}, {"line": "C 1s", "atom": "C2", "which_is": "C in Ir(MeCp)(chd), bonded to H and 2 C, and to Cu of the surface", "atoms_like_it_with_itself": 3, "bond_lengths_ang": {"H": [1.08], "C": [1.39, 1.48], "surface Cu": [2.29]}, "height_over_the_clean_face's_outermost_heavy_atom_ang": 2.4, "binding_energy_eV": {"r²SCAN": 283.91, "RPBE": 283.92, "PBEsol": 284.01}, "shifts": [{"from": "free Ir(MeCp)(chd)'s C bonded to H, 2 C and Ir (the mean of 3 such atoms, at 290.06 eV in r²SCAN, which lie from 290.02 to 290.10)", "eV": {"r²SCAN": -1.3, "RPBE": -1.45, "PBEsol": -1.24}, "initial-state_part_in_r²SCAN_eV": 1.16, "final-state_part_in_r²SCAN_eV": -2.46}], "in_r²SCAN": {"bader_charge_without_and_with_the_hole_e": [-0.12, -1.23], "species'_gain_of_bader_electrons_with_the_hole": 0.79, "range_of_the_like_atoms'_initial-state_shifts_from_this_one_eV": [-0.1, 0.26], "correction_for_the_hole's_images_already_included_eV": 0.0}}, {"line": "C 1s", "atom": "C3", "which_is": "C in Ir(MeCp)(chd), bonded to H, 2 C and Ir", "atoms_like_it_with_itself": 5, "bond_lengths_ang": {"H": [1.09], "C": [1.44, 1.51], "Ir": [2.16]}, "height_over_the_clean_face's_outermost_heavy_atom_ang": 3.6, "binding_energy_eV": {"r²SCAN": 284.11, "RPBE": 284.16, "PBEsol": 284.24}, "shifts": [{"from": "free Ir(MeCp)(chd)'s C bonded to H, 2 C and Ir (the one at 289.46 eV in r²SCAN, 1.44, 1.52 and 2.13 Å from its heavy neighbours)", "eV": {"r²SCAN": -0.5, "RPBE": -0.66, "PBEsol": -0.48}, "initial-state_part_in_r²SCAN_eV": 1.75, "final-state_part_in_r²SCAN_eV": -2.25}], "in_r²SCAN": {"bader_charge_without_and_with_the_hole_e": [-0.08, -1.12], "species'_gain_of_bader_electrons_with_the_hole": 0.85, "range_of_the_like_atoms'_initial-state_shifts_from_this_one_eV": [-0.31, 0.26], "correction_for_the_hole's_images_already_included_eV": -0.02}}, {"line": "C 1s", "atom": "C4", "which_is": "C in Ir(MeCp)(chd), bonded to 3 C", "atoms_like_it_with_itself": 1, "bond_lengths_ang": {"C": [1.39, 1.47, 1.49]}, "height_over_the_clean_face's_outermost_heavy_atom_ang": 2.6, "binding_energy_eV": {"r²SCAN": 284.07, "RPBE": 284.04, "PBEsol": 284.17}, "shifts": [{"from": "free Ir(MeCp)(chd)'s C bonded to 3 C and Ir", "eV": {"r²SCAN": -1.47, "RPBE": -1.66, "PBEsol": -1.45}, "initial-state_part_in_r²SCAN_eV": 1.16, "final-state_part_in_r²SCAN_eV": -2.63}], "in_r²SCAN": {"bader_charge_without_and_with_the_hole_e": [-0.11, -1.18], "species'_gain_of_bader_electrons_with_the_hole": 0.79, "correction_for_the_hole's_images_already_included_eV": 0.0}}, {"line": "C 1s", "atom": "C5", "which_is": "C in Ir(MeCp)(chd), bonded to 3 H and C", "atoms_like_it_with_itself": 1, "bond_lengths_ang": {"H": [1.09, 1.1, 1.1], "C": [1.49]}, "height_over_the_clean_face's_outermost_heavy_atom_ang": 3.1, "binding_energy_eV": {"r²SCAN": 284.78, "RPBE": 284.77, "PBEsol": 284.68}, "shifts": [{"from": "free Ir(MeCp)(chd)'s C bonded to 3 H and C", "eV": {"r²SCAN": -0.98, "RPBE": -1.16, "PBEsol": -1.0}, "initial-state_part_in_r²SCAN_eV": 1.05, "final-state_part_in_r²SCAN_eV": -2.03}], "in_r²SCAN": {"bader_charge_without_and_with_the_hole_e": [-0.01, -1.14], "species'_gain_of_bader_electrons_with_the_hole": 0.56, "correction_for_the_hole's_images_already_included_eV": -0.02}}, {"line": "C 1s", "atom": "C6", "which_is": "C in Ir(MeCp)(chd), bonded to 2 H and 2 C", "atoms_like_it_with_itself": 2, "bond_lengths_ang": {"H": [1.09, 1.1], "C": [1.51, 1.54]}, "height_over_the_clean_face's_outermost_heavy_atom_ang": 4.9, "doubt": "The hole draws much of an electron from the slab, although it lies over 4 Å above the surface. That state may be weak in a spectrum, whose main line would then lie higher.", "binding_energy_eV": {"r²SCAN": 285.08, "RPBE": 285.12, "PBEsol": 285.1}, "shifts": [{"from": "free Ir(MeCp)(chd)'s C bonded to 2 H and 2 C", "eV": {"r²SCAN": 0.09, "RPBE": -0.07, "PBEsol": 0.1}, "initial-state_part_in_r²SCAN_eV": 1.72, "final-state_part_in_r²SCAN_eV": -1.63}], "in_r²SCAN": {"bader_charge_without_and_with_the_hole_e": [0.03, -1.05], "species'_gain_of_bader_electrons_with_the_hole": 0.76, "correction_for_the_hole's_images_already_included_eV": -0.12}}, {"line": "Cu 2p3/2", "atom": "Cu7", "which_is": "surface Cu bonded to 9 Cu, and to 2 C of the species", "atoms_like_it_with_itself": 1, "bond_lengths_ang": {"Cu": "2.52 to 2.62", "species C": [2.29, 2.36]}, "height_over_the_clean_face's_outermost_heavy_atom_ang": 0.2, "binding_energy_eV": {"r²SCAN": 932.76, "RPBE": 932.74, "PBEsol": 932.74}, "shifts": [{"from": "the substrate's own line", "eV": {"r²SCAN": -0.05, "RPBE": -0.07, "PBEsol": -0.07}, "initial-state_part_in_r²SCAN_eV": -0.1, "final-state_part_in_r²SCAN_eV": 0.05}], "in_r²SCAN": {"bader_charge_without_and_with_the_hole_e": [0.13, 0.62], "correction_for_the_hole's_images_already_included_eV": 0.0}}, {"line": "Cu 2p3/2", "atom": "Cu8", "which_is": "surface Cu bonded to 9 Cu, and to Ir of the species", "atoms_like_it_with_itself": 4, "bond_lengths_ang": {"Cu": "2.51 to 2.59", "species Ir": [2.8]}, "height_over_the_clean_face's_outermost_heavy_atom_ang": 0.1, "binding_energy_eV": {"r²SCAN": 932.44, "RPBE": 932.45, "PBEsol": 932.44}, "shifts": [{"from": "the substrate's own line", "eV": {"r²SCAN": -0.36, "RPBE": -0.36, "PBEsol": -0.37}, "initial-state_part_in_r²SCAN_eV": -0.4, "final-state_part_in_r²SCAN_eV": 0.04}], "in_r²SCAN": {"bader_charge_without_and_with_the_hole_e": [0.02, 0.51], "range_of_the_like_atoms'_initial-state_shifts_from_this_one_eV": [-0.03, 0.41], "correction_for_the_hole's_images_already_included_eV": 0.0}}, {"line": "Cu 2p3/2", "atom": "Cu9", "which_is": "surface Cu bonded to 9 Cu, and to C of the species", "atoms_like_it_with_itself": 1, "bond_lengths_ang": {"Cu": "2.49 to 2.62", "species C": [2.27]}, "height_over_the_clean_face's_outermost_heavy_atom_ang": 0.1, "binding_energy_eV": {"r²SCAN": 932.69, "RPBE": 932.68, "PBEsol": 932.67}, "shifts": [{"from": "the substrate's own line", "eV": {"r²SCAN": -0.12, "RPBE": -0.13, "PBEsol": -0.14}, "initial-state_part_in_r²SCAN_eV": -0.23, "final-state_part_in_r²SCAN_eV": 0.11}], "in_r²SCAN": {"bader_charge_without_and_with_the_hole_e": [0.11, 0.6], "correction_for_the_hole's_images_already_included_eV": 0.0}}], "agreement_of_the_functionals": {"shifts_whose_sign_they_agree_on": 7, "shifts_whose_sign_they_disagree_on": 0, "other_shifts_within_0.1_eV_of_zero_in_one_or_more": 2, "their_mean_span": "0.14 eV, or 20% of the shifts' mean size"}, "clean_face's_top_atoms'_binding_energies_in_r²SCAN_eV": ["Cu bonded to 9 Cu, 0.0 Å deep: 932.48", "Cu bonded to 12 Cu, 2.0 Å deep: 932.77"], "structure": {"about": "In Å, with z along the outward normal. The atoms with lines are numbered, and the rest of the species and the slab's nearest atoms follow.", "cell_ang": [[13.081, 0.0, 0.0], [-6.541, 11.329, 0.0], [0.0, 0.0, 22.0]], "atoms": ["Ir1 0.00 0.00 0.00", "C2 3.10 0.55 0.40", "C3 -0.31 1.48 1.54", "C4 2.65 -1.73 0.63", "C5 2.01 -3.00 1.06", "C6 -0.01 0.94 2.93", "Cu7 3.36 0.73 -1.86", "Cu8 -1.01 -1.78 -1.92", "Cu9 3.38 -1.89 -1.92", "C 2.03 -0.40 0.76", "C 3.97 -1.58 0.25", "C 4.27 -0.16 0.13", "H 1.73 -0.25 1.80", "H 2.67 -3.85 0.91", "H 1.75 -2.94 2.13", "H 1.07 -3.19 0.53", "H 4.72 -2.36 0.30", "H 5.27 0.27 0.12", "H 3.05 1.62 0.61", "C -0.35 -0.56 3.00", "C -0.88 -1.04 1.67", "C -1.89 -0.24 1.01", "C -1.57 1.14 0.95", "H -0.58 1.52 3.66", "H 1.04 1.12 3.17", "H 0.53 -1.14 3.28", "H -1.10 -0.75 3.78", "H -0.98 -2.12 1.56", "H -2.76 -0.66 0.52", "H -2.20 1.84 0.40", "H 0.07 2.48 1.32", "Cu 5.56 -0.54 -2.06", "Cu 1.19 -0.58 -2.06", "Cu -1.09 0.75 -2.10", "Cu 3.35 -4.38 -2.04", "Cu 1.14 -3.08 -2.03", "Cu 5.56 -3.11 -2.06", "Cu 3.34 3.25 -2.03", "Cu 2.63 -3.05 -4.03", "Cu -3.22 -0.56 -2.05", "Cu 1.12 1.92 -1.90", "Cu -3.19 -3.07 -2.02", "Cu 5.55 2.01 -2.06", "Cu -1.02 -4.32 -2.01", "Cu 4.80 -1.81 -4.05", "Cu 2.62 1.94 -4.00", "Cu -1.74 -0.56 -4.07", "Cu -1.73 -3.05 -4.04", "Cu 2.65 -0.56 -4.01", "Cu 0.44 -1.81 -4.06", "Cu 4.78 0.72 -4.04", "Cu -3.23 1.99 -2.06", "Cu -1.03 3.23 -2.03", "Cu -5.37 0.72 -2.03", "Cu 1.16 -5.59 -2.03"]}, "run_times": ["the ground state of a slab in VASP, in PBEsol and then RPBE and then r²SCAN (136 atoms): 7,215 s on 16 vCPUs (AMD EPYC).", "a core hole of a slab in VASP, in PBEsol and then RPBE and then r²SCAN, 9 runs (136 atoms): 3,989 to 8,905 s each on 16 vCPUs (AMD EPYC, Intel Xeon)."]}